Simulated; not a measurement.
{"formula": "C15H13ClN2S", "space_group": "P-1", "property": "relaxed structure and formation energy", "method": {"name": "r²SCAN+rVV10", "program": "dft", "known_error": "On molecular and organic crystals with hydrogen in our tests, none with a Hubbard U, it put 14 formation energies 0.1 eV per atom below their measured enthalpies, and made volumes 5% too small, on average. Its competing phases and elements may have used any of our builds. Put on one zero, their energies agreed within 0.13 meV per atom in nine of ten, but about one magnetic run in fifty ended in another state."}, "notes": ["The hull is built from a list of measured and predicted phases of these elements, in the same method. Most of those were relaxed by a learned potential and then loosely by DFT, which in a few left the potential's cell as it was.", "The formation energy leaves out zero-point energy, which matters with so much hydrogen.", "The cohesive energy is relative to free atoms, and not to free molecules.", "An organic compound can lie far above the hull and still keep, since its bonds change only over high barriers.", "The groups are judged by their atoms' distances, and leave out bonds to metals.", "A label such as C1 counts that element's sites, in the structure's order.", "The formation energy is relative to graphite, H₂ molecules, N₂ molecules, orthorhombic S₈ and Cl₂ molecules.", "Our list of phases has no other structure of this formula, so none was compared.", "In a crystal of molecules, the gap in r²SCAN+rVV10 was typically 35 to 45% narrower than by G₀W₀ in our tests."], "structure": {"cell": {"a": 8.701, "b": 9.034, "c": 9.812, "alpha": 64.98, "beta": 69.22, "gamma": 82.34}, "sites": [["C", "2i", 0.0079, 0.1342, 0.246], ["C", "2i", 0.077, 0.657, 0.1069], ["C", "2i", 0.0859, 0.4214, 0.8105], ["C", "2i", 0.0947, 0.8186, 0.0835], ["C", "2i", 0.1271, 0.586, 0.713], ["C", "2i", 0.2144, 0.5796, 0.0401], ["C", "2i", 0.2445, 0.9022, 0.9967], ["C", "2i", 0.3156, 0.1536, 0.5542], ["C", "2i", 0.3494, 0.4372, 0.7412], ["C", "2i", 0.3649, 0.6619, 0.9519], ["C", "2i", 0.3784, 0.8216, 0.9323], ["C", "2i", 0.3752, 0.455, 0.3786], ["C", "2i", 0.4024, 0.7251, 0.5752], ["C", "2i", 0.4327, 0.2958, 0.4506], ["C", "2i", 0.4816, 0.5867, 0.2846], ["H", "2i", -0.012, 0.8804, 0.1318], ["H", "2i", 0.0543, 0.0149, 0.3068], ["H", "2i", 0.0944, 0.1959, 0.1263], ["H", "2i", 0.1112, 0.8817, 0.7597], ["H", "2i", 0.2033, 0.4558, 0.0532], ["H", "2i", 0.2191, 0.1801, 0.6478], ["H", "2i", 0.2564, 0.0286, 0.9761], ["H", "2i", 0.2566, 0.1281, 0.4847], ["H", "2i", 0.2443, 0.4716, 0.3988], ["H", "2i", 0.3475, 0.8406, 0.5225], ["H", "2i", 0.3784, 0.0445, 0.6111], ["H", "2i", 0.4705, 0.6039, 0.8967], ["H", "2i", 0.4399, 0.7092, 0.2301], ["N", "2i", 0.2222, 0.3316, 0.8261], ["N", "2i", 0.297, 0.5944, 0.6693], ["S", "2i", 0.0142, 0.752, 0.6332], ["Cl", "2i", 0.4312, 0.078, 0.1749]], "relaxed_in": "r²SCAN+rVV10", "before_relaxation": {"source": "a measured one from the Crystallography Open Database", "space_group": "P-1", "cell": {"a": 8.863, "b": 9.126, "c": 10.068, "alpha": 64.16, "beta": 68.43, "gamma": 81.69}, "sites": [["C", "2i", 0.0062, 0.1387, 0.2501], ["C", "2i", 0.0764, 0.6565, 0.1061], ["C", "2i", 0.0866, 0.4205, 0.811], ["C", "2i", 0.0957, 0.8158, 0.0851], ["C", "2i", 0.1299, 0.5824, 0.7126], ["C", "2i", 0.2108, 0.5802, 0.0381], ["C", "2i", 0.2443, 0.8969, 0.9992], ["C", "2i", 0.3147, 0.1652, 0.5513], ["C", "2i", 0.3464, 0.4319, 0.7451], ["C", "2i", 0.3603, 0.6601, 0.9512], ["C", "2i", 0.3747, 0.8174, 0.9337], ["C", "2i", 0.3802, 0.4652, 0.372], ["C", "2i", 0.4057, 0.7183, 0.5748], ["C", "2i", 0.4339, 0.3053, 0.4477], ["C", "2i", 0.4867, 0.5941, 0.2783], ["H", "2i", 0.007, 0.868, 0.1297], ["H", "2i", 0.0483, 0.033, 0.2971], ["H", "2i", 0.0808, 0.1976, 0.1464], ["H", "2i", 0.0966, 0.8732, 0.7562], ["H", "2i", 0.2, 0.4743, 0.0514], ["H", "2i", 0.2333, 0.1898, 0.6328], ["H", "2i", 0.2562, 0.0025, 0.986], ["H", "2i", 0.2642, 0.1476, 0.4898], ["H", "2i", 0.2703, 0.4821, 0.3869], ["H", "2i", 0.3686, 0.8218, 0.5262], ["H", "2i", 0.3705, 0.0689, 0.5976], ["H", "2i", 0.4493, 0.6091, 0.9054], ["H", "2i", 0.4497, 0.6979, 0.2303], ["N", "2i", 0.2199, 0.3281, 0.8305], ["N", "2i", 0.2975, 0.5886, 0.6701], ["S", "2i", 0.0204, 0.7502, 0.631], ["Cl", "2i", 0.4363, 0.0832, 0.1742]]}}, "values": {"formation_energy_eV_per_atom": -0.024, "energy_above_hull_meV_per_atom": 224, "cohesive_energy_eV_per_atom": 5.02, "band_gap_eV": 2.93, "gap_is_direct": true, "least_direct_gap_eV": 2.93, "density_g_per_cm3": 1.47, "volume_Å3_per_atom": 10.21, "magnetic_order": "none", "covalent_groups_of_non_metals_per_formula_unit": {"C15H13ClN2S": 1}, "dimensions_of_bonding": 0, "is_polar": false, "nearest_neighbours_Å": {"C–H": 1.08, "C–N": 1.34, "C–C": 1.37, "C–S": 1.73, "C–Cl": 1.74}, "neighbours": {"C1": "3 H at 1.09 Å and 1 S at 1.82 Å", "C2 and C14": "3 C at 1.37 to 1.49 Å", "C3": "1 N at 1.36 Å and 2 C at 1.40 and 1.46 Å", "C4, C6, C7, C10, C12 and C15": "1 H at 1.08 to 1.09 Å and 2 C at 1.37 to 1.42 Å (C–C–C 118 to 122°)", "C5": "1 N at 1.39 Å, 1 C at 1.40 Å (N–C–C 105°) and 1 S at 1.73 Å", "C8": "3 H at 1.09 Å and 1 C at 1.49 Å", "C9": "2 N at 1.34 and 1.39 Å and 1 C at 1.40 Å", "C11": "2 C at 1.39 Å (122° apart) and 1 Cl at 1.74 Å", "C13": "1 H at 1.08 Å, 1 N at 1.36 Å and 1 C at 1.37 Å (N–C–C 120°)", "H1, H2, H3, H4, H5, H6, H7, H8, H9, H10, H11, H12 and H13": "1 C at 1.08 to 1.09 Å", "N1": "2 C at 1.34 and 1.36 Å (106° apart)", "N2": "3 C (1 at 1.36 and 2 at 1.39 Å)", "S": "2 C at 1.73 and 1.82 Å (103° apart)", "Cl": "1 C at 1.74 Å"}, "lowest_mixture_of_other_formulas": [{"formula": "C", "share_of_atoms": 0.43}, {"formula": "CH4", "space_group": "I-43m", "share_of_atoms": 0.195, "formation_energy_eV_per_atom": -0.258, "structure_is_from": "the Materials Project"}, {"formula": "NH4Cl", "space_group": "P-43m", "share_of_atoms": 0.188, "formation_energy_eV_per_atom": -0.706, "structure_is_from": "the Materials Project"}, {"formula": "(NH4)2S", "space_group": "Fm-3m", "share_of_atoms": 0.129, "formation_energy_eV_per_atom": -0.377, "structure_is_from": "OQMD"}, {"formula": "(NH4)2S5", "space_group": "P2_1/c", "share_of_atoms": 0.059, "formation_energy_eV_per_atom": -0.3, "structure_is_from": "the Materials Project"}], "energy_above_that_mixture_meV_per_atom": 224}, "measured": ["Measured at 150 K: a = 8.863 Å, b = 9.126 Å, c = 10.068 Å, α = 64.16°, β = 68.43° and γ = 81.69° (Ravi et al., Organic & biomolecular chemistry, 2016; COD 7154915). The relaxed volume is 4.1% smaller. In the measured cell, the relaxed fractional coordinates put every atom but H within 0.10 Å of its measured place, and every H within 0.24 Å. A measured place of H is often rough, above all where it was found with X-rays, which hardly see H and put it too near the atom that it is bonded to."], "notes_on_the_results": {"notes": ["DFT reaches this structure both by itself and after a learned potential has taken the relaxation's first steps. No distortion of lower symmetry was looked for, except any that an order of spins or orbitals brings, so the crystal may be unstable against one.", "The strongest bonds, judged by their lengths, form separate C₁₅H₁₃N₂SCl groups, and the shortest contact between those is H–H at 2.17 Å. Between atoms other than H it is C–N at 3.33 Å.", "No moments survive from a start with parallel spins.", "The band gap is direct, at the zone-boundary point k = (0.5, 0, 0.5). The valence bands are as high at a point near k = (0.29, −0.17, 0.25), to within 0.01 eV. Here k is in the reciprocal axes of the conventional cell."]}, "run_times": {"relaxation_and_ground_state": ["The learned potential PET-MAD, first guess at the structure, which DFT may not use (64 atoms): 60 s on 4 vCPUs (AMD EPYC).", "r²SCAN+rVV10 single point, 2 runs (64 atoms, 18 k-points, spin-polarised): 10 to 11 s each on 16 vCPUs (AMD EPYC).", "r²SCAN+rVV10 relaxation, 3 runs (64 atoms): from 15 s (64 k-points, 2 steps) to 32 s (18 k-points, 15 steps) on 16 vCPUs (AMD EPYC), summing to 69 s.", "r²SCAN+rVV10 single point with band energies, 2 runs (64 atoms, 18 k-points): 25 s (bands at 22 k-points) and 47 s (bands at 76 k-points) on 16 vCPUs (Intel Xeon).", "Together these used 47 vCPU-minutes."]}}